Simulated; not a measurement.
{"formula": "BiP3O9", "space_group": "C222_1", "property": "Seebeck coefficient against doping and temperature", "of": {"carriers": "electrons"}, "method": {"name": "Boltzmann equation at a constant relaxation time, on HSE06's bands with spin–orbit coupling, as our own script fitted them to its levels and r²SCAN's", "program": "The DFT code and BoltzTraP2 26.3.1", "known_error": "In our only tests with gaps over 1 eV in r²SCAN, on three oxides and TiCoSb, whose gaps reach 2.2 eV, it fell short of all 14 measured coefficients, typically by a third."}, "notes": ["BoltzTraP2 interpolated the bands from 130 k-points that symmetry leaves distinct, and misses further points near the edges by about 2 meV.", "Each mass is that of one parabolic band with as many electrons and the same conductivity or Seebeck coefficient.", "The values without an axis are for grains of all orientations side by side.", "While one sign of carrier conducts, the coefficient depends on how the relaxation time changes with energy, and not on its length. The second set of values has scattering in proportion to the density of states, which in doped crystals missed measurements by more, nearly always falling short, and sometimes had the wrong sign.", "The highest power factor is sought among the dopings of 10¹⁷ to 10²¹ per cm³ that give the coefficient the carriers' own sign, and leave the Fermi level within 0.5 eV of the gap.", "Doping only moves the Fermi level in the static crystal's bands, which is crude at 10²¹ per cm³. Phonon drag and polarons are left out, and whether the crystal can be so doped or so heated isn't calculated.", "The remaining notes are on the crystal's structure and ground state.", "With spin–orbit coupling a gap in r²SCAN is usually too narrow, so it needn't be nearer the real one than the gap without."], "structure": {"cell": {"a": 8.614, "b": 11.151, "c": 7.241}, "sites": [["Bi", "4a", 0.1401, 0, 0], ["P", "4a", 0.7451, 0, 0], ["P", "8c", 0.0101, 0.3246, 0.4542], ["O", "4b", 0, 0.378, 0.25], ["O", "8c", 0.0181, 0.1942, 0.041], ["O", "8c", 0.1336, 0.3914, 0.9511], ["O", "8c", 0.1562, 0.3713, 0.5387], ["O", "8c", 0.1616, 0.0238, 0.6711]], "relaxed_in": "r²SCAN", "starting_structure": "a calculated one from the Alexandria database"}, "values": {"net_doping_per_cm3": [1e+18, 1e+19, 1e+20, 1e+21], "seebeck_coefficient_microvolt_per_K": {"300 K": [-668, -470, -275, -102], "600 K": [-745, -547, -349, -158], "900 K": [-777, -578, -380, -182]}, "seebeck_coefficient_with_scattering_by_density_of_states_microvolt_per_K": {"300 K": [-615, -418, -228, -81], "600 K": [-713, -515, -319, -139], "900 K": [-759, -560, -363, -172]}, "seebeck_coefficient_by_axis_microvolt_per_K": {"a": {"300 K": [-653, -455, -260, -89], "600 K": [-734, -536, -339, -152], "900 K": [-773, -575, -377, -182]}, "b": {"300 K": [-638, -440, -245, -74], "600 K": [-712, -514, -316, -127], "900 K": [-750, -551, -353, -158]}, "c": {"300 K": [-690, -492, -296, -115], "600 K": [-761, -562, -364, -169], "900 K": [-787, -588, -390, -189]}}, "conductivity_over_relaxation_time_1e18_per_ohm_m_s": {"300 K": [0.011, 0.11, 1.1, 9.2], "600 K": [0.0093, 0.092, 0.92, 8.5], "900 K": [0.0081, 0.081, 0.81, 7.6]}, "conductivity_over_relaxation_time_by_axis_1e18_per_ohm_m_s": {"a": {"300 K": [0.0035, 0.035, 0.34, 2.5], "600 K": [0.0026, 0.026, 0.26, 2.3], "900 K": [0.0022, 0.022, 0.22, 2.0]}, "b": {"300 K": [0.011, 0.11, 1.1, 7.1], "600 K": [0.0074, 0.074, 0.72, 5.7], "900 K": [0.0056, 0.056, 0.55, 4.7]}, "c": {"300 K": [0.018, 0.18, 1.8, 18], "600 K": [0.018, 0.18, 1.8, 17], "900 K": [0.017, 0.17, 1.6, 16]}}, "fermi_level_above_the_conduction_band_bottom_eV": {"300 K": [-0.14, -0.08, -0.02, 0.08], "600 K": [-0.33, -0.21, -0.09, 0.05], "900 K": [-0.54, -0.37, -0.19, 0.02]}, "conductivity_mass_in_electron_masses": {"300 K": [2.6, 2.6, 2.6, 3.1], "600 K": [3.0, 3.0, 3.1, 3.3], "900 K": [3.5, 3.5, 3.5, 3.7]}, "seebeck_mass_in_electron_masses": {"300 K": [3.9, 3.9, 3.9, 3.7], "600 K": [3.5, 3.5, 3.5, 3.3], "900 K": [3.0, 3.0, 3.0, 2.7]}, "highest_power_factor_over_relaxation_time_1e10_W_per_m_K2_s": {"300 K": 11, "600 K": 21, "900 K": 25}, "doping_at_that_power_factor_per_cm3": {"300 K": 4e+20, "600 K": 8e+20, "900 K": 1e+21}, "seebeck_coefficient_at_that_power_factor_microvolt_per_K": {"300 K": -159, "600 K": -173, "900 K": -185}, "gap_of_these_bands_eV": 5.31}, "ground_state": {"method": "r²SCAN", "program": "dft", "energy_above_hull_meV_per_atom": 6, "magnetic_order": "none"}, "notes_on_the_results": {"notes": ["The bands are r²SCAN's, corrected by a fit to HSE06's own levels at 38 k-points. Near the edges the fit misses a point that is left out of it by about 6 meV, on average.", "The bands have a gap of 5.31 eV, against a gap of 4.38 eV in r²SCAN with spin–orbit coupling.", "Within 0.3 eV of their bottom, the conduction bands have minima at a point near k = (0, 0.7, 0.43) (2 valleys, in one spin–orbit branch), at a point near k = (0, 0.73, 0.5) (2 valleys, in one spin–orbit branch, 0.01 eV higher), at the zone-boundary point k = (0, 1, 0.5) (one valley, in one spin–orbit branch, 0.09 eV higher) and at the zone-boundary point k = (0.5, 0.5, 0.5) (2 valleys, in one spin–orbit branch, 0.13 eV higher). Here k is in the reciprocal axes of the conventional cell. Valleys with a barrier of under 15 meV between them count as one. Where the coupling parts the spins, a valley that is named for a point may lie beside it.", "The remaining notes are on the crystal's structure and ground state.", "The crystal lies 6 meV per atom above another structure of this formula, a measured one (COD 2106720) in space group P2_1/c.", "Without spin–orbit coupling, a wide gap in r²SCAN of an oxide of Bi is typically within about 10% of the measured edge of absorption."]}, "run_times": {"this_property": ["r²SCAN+SOC single point with band energies, 7 runs (26 atoms, 32 k-points): from 32 s (bands at 8 k-points) to 1.9 min (bands at 49 k-points) on 16 vCPUs (Intel Xeon), summing to 6.8 min.", "Gaussian-process model of a hybrid's correction to the bands, 3 runs: 1 to 2 s each on 4 vCPUs (AMD EPYC), summing to 4 s.", "HSE06+SOC single point with band energies, 5 runs (26 atoms, 3×3×3 k-mesh, bands at 6 k-points, light settings): 2.6 to 3.8 min each on 32 vCPUs (Intel Xeon), summing to 16 min.", "BoltzTraP2, band interpolation and Boltzmann transport (26 atoms, 28 bands, 130 irreducible k-points): 6 s on 4 vCPUs (AMD EPYC).", "BoltzTraP2, band interpolation and search for valleys (26 atoms, 28 bands, 130 irreducible k-points): 3 s on 4 vCPUs (AMD EPYC).", "Together these used 10 vCPU-hours."]}}